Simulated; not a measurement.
{"material": "A free film of polar orthorhombic (Pca2₁) HfO2 with (010) faces, 6 layers of cations thick, at its crystal's own lattice, with 2 × (HCl taken up) on each face of the cell", "series": ["A free film of polar orthorhombic (Pca2₁) HfO2 with (010) faces, 6 layers of cations thick, at its crystal's own lattice, with both faces ended alike. What changes is the ending.", "A free film of HfO2 with faces that come from the fluorite cube's {100}, 6 layers of cations thick, at its crystal's own lattice, with 2 × (HCl taken up) on each face of the cell. What changes is the phase and its face.", "A free film of polar orthorhombic (Pca2₁) HfO2 with (010) faces, 6 layers of cations thick, at its crystal's own lattice, with n × (HCl taken up) on each face of the cell. What changes is the number n.", "A free film of a compound in the phase polar orthorhombic (Pca2₁) with (010) faces, 6 layers of cations thick, at its crystal's own lattice, with 2 × (HCl taken up) on each face of the cell. What changes is the compound."], "method": "Plane-wave PAW DFT in VASP 6.6.1, with static nuclei and a 600 eV cutoff, on a neutral periodic film of Hf12O24Cl4H4 with 14 Å of vacuum and a dipole correction. It was cut from the crystal's r²SCAN+rVV10 structure (indexed on a cell of 5.225, 5.015 and 5.038 Å at 90.0°, 90.0° and 90.0°), with a face of 5.038 × 5.225 Å at 90.0°. Energies are on a 2×2 k-mesh that is shifted off Γ. Levels are on a 2×2 one with Γ, which can miss a band's edge, and so are HSE06's energies, as differences from r²SCAN+rVV10's. One-shot HSE06 is HSE06's energy and levels on r²SCAN+rVV10's orbitals, without self-consistency. There is no vibrational energy, substrate or electrode. The learned potential PET-MAD, with an electrostatic term of ours, relaxed 739 arrangements of a face on 2 cuts of the crystal, with the inside held, and then 43 whole films. With its steps, r²SCAN+rVV10 relaxed 2 structures, and this is the lowest that keeps the phase. The others ended +0.16 eV from it. No larger cell was searched, and no other phase unless the film fell into it. Every atom was free, with no symmetry. The other functionals' values are single points on that structure and on its crystal's. By our own marks, a film keeps its phase if at most a twentieth of its middle layers' bonds break, as few are new, and as vectors they lie within 0.35 Å of the crystal's on average. A bond that moves by over 1.2 Å counts as broken.", "known_errors": ["We have no measured energy for this sort of ending.", "The crystals' ionisation energies in HSE06, one-shot or self-consistent, against 9 from photoemission on oxides and GaN: 7% off on average (our mark is 10%), and 3 are too large in size; the changes between them are 71% off (mark 50%), and 24 of 27 go the right way. This missed our marks.", "A search with twice the effort, from another seed, found a lower form, by over 0.02 J/m², in 3 of 34 films with an ending or moved ions that keep their phase. The largest gain was 0.09 J/m², or 8% of their mean surface energy.", "The records give the forms so found, but a film with no such start may have missed as much.", "With hydrogen on the faces, the levels depend on which of several nearly tied arrangements is lowest. In 33 of our first 94 watered films with several forms, those within 0.1 eV of each other differed by over 0.5 eV in the vacuum's step, and by up to 1.9 eV, or 30% of an ionisation energy.", "In PBEsol, Quantum ESPRESSO's energies for each area differ from VASP's by 1.1% on average, in 82 of our bare films.", "On average over the 348 of our bare HfO2 films that had both, one-shot HSE06 differs from self-consistent HSE06 by 0.3% in the energy for each area, +0.05 eV (+0.6%) in the ionisation energy and +0.13 eV (+2.5%) in the gap.", "Another code, our DFT code, with its own PAW files, puts the polar, antipolar and tetragonal crystals' r²SCAN+rVV10 energies over the monoclinic's within 2.1 meV per cation of VASP's, and within 3.5%."], "doubts": ["Some of these results are doubtful; see the notes after them."], "thickness_at_the_crystal's_density_nm": 1.5, "r²SCAN+rVV10_phase": "Of the 40 bonds that its middle has as cut, it has broken 0, and it has made 0 new. As vectors they lie 0.03 Å from the crystal's. The coordination there is 6.8. So it keeps its phase.", "energies": {"about": "The film's energy over that of its crystal and the gases, for the area of its two faces, so it's their mean. The cell takes up 4 HCl, as free molecules at 0 K.", "surface_energy_J_per_m2": {"r²SCAN+rVV10": -0.244, "r²SCAN": -0.215, "PBEsol": -0.266, "LDA": -0.545, "one-shot HSE06": -0.134, "HSE06": -0.139}, "the_compound's_usual_phase": "monoclinic (P2₁/c)", "the_film's_energy_over_that_phase's_crystal_and_the_gases_meV_per_cation": {"r²SCAN+rVV10": -21.9, "r²SCAN": 2.8, "PBEsol": -12.8, "LDA": -100.6, "one-shot HSE06": 35.1, "HSE06": 34.3}, "its_own_crystal's_part_of_that_meV_per_cation": {"r²SCAN+rVV10": 44.8, "r²SCAN": 61.7, "PBEsol": 60.0, "LDA": 48.6, "one-shot HSE06": 71.9, "HSE06": 72.4}, "coverage": "7.60 × (HCl taken up) per nm²", "energy_of_the_change_from_the_bare_film_eV": {"for": "each (HCl taken up)", "r²SCAN+rVV10": -2.114, "r²SCAN": -1.885, "PBEsol": -1.792, "LDA": -2.198, "one-shot HSE06": -1.699, "HSE06": -1.698, "methods_agree_on_the_sign": "yes"}}, "r²SCAN+rVV10_stress": {"about": "The film's stress beyond its crystal's, as the mean of its two faces. It's positive where a face would shrink, and x is along the cell's first axis.", "surface_stress_N_per_m": {"xx": -2.09, "yy": -2.37, "xy": 0.01}}, "r²SCAN+rVV10_polarisation": {"cations'_mean_shift_against_the_anions_along_x_y_and_the_normal_A": {"in_the_crystal": [-0.287, 0.0, 0.0], "in_the_film's_middle": [-0.299, 0.0, 0.0]}, "about_that_shift": "The film's is the crystal's, plus the mean change in each middle cation's offset from the centre of the 8 anions that are its nearest in the unstrained crystal.", "that_shift_in_the_middle_along_the_crystal's_as_percent_of_it": 104}, "levels_eV": {"the_top's_vacuum_over_the_bottom's": {"r²SCAN+rVV10": 0.0, "r²SCAN": 0.0, "PBEsol": 0.0, "LDA": 0.0, "HSE06": 0.0}, "about_the_edges": "Against the vacuum beside each face. The film's own edges are its last filled and first empty levels, wherever in the film they lie. The crystal's edges are those of the bulk, placed by the mean potential at the middle layers' cations, so they leave out surface states and confinement.", "the_film's_own_edges": {"r²SCAN+rVV10": {"top": {"ionisation_energy": 8.03, "electron_affinity": 3.78}, "bottom": {"ionisation_energy": 8.03, "electron_affinity": 3.78}, "gap": 4.25}, "one-shot HSE06": {"top": {"ionisation_energy": 8.66, "electron_affinity": 3.29}, "bottom": {"ionisation_energy": 8.65, "electron_affinity": 3.28}, "gap": 5.37}, "HSE06": {"top": {"ionisation_energy": 8.61, "electron_affinity": 3.41}, "bottom": {"ionisation_energy": 8.61, "electron_affinity": 3.41}, "gap": 5.2}}, "the_crystal's_edges": {"r²SCAN+rVV10": {"top": {"ionisation_energy": 8.76, "electron_affinity": 3.76}, "bottom": {"ionisation_energy": 8.76, "electron_affinity": 3.75}, "gap": 5.01}, "one-shot HSE06": {"top": {"ionisation_energy": 9.52, "electron_affinity": 3.24}, "bottom": {"ionisation_energy": 9.52, "electron_affinity": 3.24}, "gap": 6.27}, "HSE06": {"top": {"ionisation_energy": 9.55, "electron_affinity": 3.37}, "bottom": {"ionisation_energy": 9.55, "electron_affinity": 3.37}, "gap": 6.18}}, "change_in_the_crystal's_ionisation_energy_from_the_bare_film_as_the_faces'_mean": {"r²SCAN+rVV10": 0.91, "one-shot HSE06": 0.91, "HSE06": 0.95, "methods_agree_on_the_sign": "yes"}}, "r²SCAN+rVV10_structure": {"about": "Coordinations are Hoppe's effective ones, with their weighted bond lengths. An anion's charge is Bader's, with its hydrogens'. A face's anions are those down to 1.2 Å under its outer layer of cations.", "space_group_within_0.05_A": "Pca2_1", "its_cut_leaves_two_like_faces": true, "the_crystal": {"coordination": 6.8, "bond_A": 2.131, "bader_charge_e": 2.66, "anions": ["4 O on 3 cations at 2.10 Å, -1.32 e", "4 O on 4 cations at 2.17 Å, -1.34 e"]}, "layers_of_cations_from_the_top": {"coordination": [6.7, 6.9, 6.8, 6.8, 6.9, 6.7], "bond_A": [2.205, 2.13, 2.132, 2.132, 2.13, 2.205], "bader_charge_e": [2.62, 2.66, 2.66, 2.66, 2.66, 2.62]}, "spacings_between_them_A": [2.288, 2.686, 2.32, 2.686, 2.288], "their_changes_from_the_crystal's_percent": [-1.7, 0.0, -0.4, 0.0, -1.7], "each_face's_anions_and_any_foreign_ones_inside": {"top": ["2 Cl on 1 cation at 2.39 Å, -0.64 e", "2 O on 4 cations at 2.17 Å, -1.33 e", "2 OH on 2 cations at 2.15 Å, -0.67 e"], "bottom": ["2 Cl on 1 cation at 2.39 Å, -0.64 e", "2 O on 4 cations at 2.17 Å, -1.33 e", "2 OH on 2 cations at 2.15 Å, -0.67 e"]}, "cell_A": [[5.038, 0.0, 0.0], [0.0, 5.225, 0.0], [0.0, 0.0, 30.9]], "fractional_positions": {"Cl": "0.3125 0.4370 0.7728; 0.8126 0.0623 0.7728; 0.8126 0.5621 0.2272; 0.3125 0.9367 0.2272", "H": "0.7892 0.5556 0.7523; 0.2892 0.9436 0.7523; 0.7892 0.0554 0.2477; 0.2893 0.4433 0.2477", "O": "0.8264 0.5982 0.7224; 0.3263 0.9009 0.7224; 0.4854 0.2670 0.6690; 0.9854 0.2321 0.6690; 0.4827 0.7437 0.6541; 0.9828 0.7554 0.6541; 0.6093 0.1268 0.5937; 0.1093 0.3723 0.5937; 0.1098 0.8720 0.5684; 0.6098 0.6270 0.5684; 0.4893 0.2619 0.5070; 0.9893 0.2371 0.5070; 0.9893 0.7370 0.4930; 0.4893 0.7619 0.4930; 0.6097 0.1270 0.4316; 0.1097 0.3719 0.4316; 0.1093 0.8721 0.4063; 0.6093 0.6267 0.4063; 0.9829 0.2552 0.3459; 0.4828 0.2435 0.3459; 0.9855 0.7319 0.3310; 0.4855 0.7668 0.3310; 0.3264 0.4007 0.2776; 0.8264 0.0980 0.2776", "Hf": "0.2248 0.5324 0.6985; 0.7248 0.9667 0.6985; 0.7380 0.4663 0.6245; 0.2380 0.0329 0.6245; 0.7401 0.9659 0.5375; 0.2401 0.5331 0.5375; 0.7401 0.4659 0.4625; 0.2401 0.0331 0.4625; 0.2381 0.5327 0.3755; 0.7381 0.9661 0.3755; 0.7249 0.4665 0.3015; 0.2249 0.0322 0.3015"}}, "notes_on_the_results": {"doubts": ["The bare film that its change counts from is only metastable, 0.44 J/m² over one that has left the phase, in r²SCAN+rVV10."]}, "run_times": ["a crystal's r²SCAN+rVV10 relaxation in VASP, with steps from PET-MAD (12 atoms): 430 s on 8 vCPUs (AMD EPYC).", "a search of the faces with the learned potential PET-MAD, 7 runs (36 to 44 atoms): 121 to 389 s each on 16 vCPUs (AMD EPYC, Intel Xeon).", "a film's r²SCAN+rVV10 relaxation in VASP, with steps from PET-MAD, 12 runs (36 to 44 atoms): 285 to 602 s each on 16 vCPUs (AMD EPYC, Intel Xeon).", "relaxations with the learned potential PET-MAD, 9 runs (36 to 44 atoms): 23 to 92 s each on 8 vCPUs (AMD EPYC, Intel Xeon).", "a film's single points in VASP, in r²SCAN+rVV10, r²SCAN, PBEsol and the LDA, with Bader's charges by critic2, 2 runs (36 to 44 atoms): 494 to 815 s each on 16 vCPUs (AMD EPYC).", "a film's one-shot HSE06 single point in VASP, after one in r²SCAN+rVV10, 2 runs (36 to 44 atoms): 344 to 380 s each on 16 vCPUs (AMD EPYC, Intel Xeon).", "a film's HSE06 single point in VASP, after one in r²SCAN+rVV10, 2 runs (36 to 44 atoms): 1,395 to 1,996 s each on 32 vCPUs (AMD EPYC, Intel Xeon).", "a crystal's single points in VASP, in r²SCAN+rVV10, r²SCAN, PBEsol and the LDA, with Bader's charges by critic2, 2 runs (12 atoms): 212 to 257 s each on 8 vCPUs (AMD EPYC).", "a crystal's one-shot HSE06 single point in VASP, after one in r²SCAN+rVV10, 3 runs (12 atoms): 124 to 157 s each on 8 vCPUs (AMD EPYC).", "a crystal's HSE06 single point in VASP, after one in r²SCAN+rVV10 (12 atoms): 361 s on 16 vCPUs (AMD EPYC).", "a crystal's HSE06 single point in VASP, after one in r²SCAN+rVV10, 2 runs (12 atoms): 583 to 599 s each on 32 vCPUs (AMD EPYC).", "a crystal's r²SCAN+rVV10 relaxation in VASP, with steps from PET-MAD (12 atoms): 473 s on 16 vCPUs (AMD EPYC).", "a crystal's single points in VASP, in r²SCAN+rVV10, r²SCAN, PBEsol and the LDA, with Bader's charges by critic2 (12 atoms): 176 s on 16 vCPUs (AMD EPYC).", "a film's r²SCAN+rVV10 single point in VASP, as a triplet (36 atoms): 1,358 s on 16 vCPUs (AMD EPYC).", "a molecule's r²SCAN+rVV10 relaxation in VASP, and its single points in the other functionals (2 atoms): 239 s on 16 vCPUs (AMD EPYC)."]}